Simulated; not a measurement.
{"formula": "MgPa2S5", "space_group": "Pbam", "property": "band gap", "method": {"name": "HSE06, without phonons or spin–orbit coupling", "program": "dft", "known_error": "We have no test on such magnets, and in our tests on four magnetic dioxides of actinides HSE06 missed the measured gap by 0.3 eV on average."}, "notes": ["HSE06's band edges were sought on its k-mesh, at points where the ground state's bands lie at or near their edges, and where its own levels pointed to a narrower gap. So a place that symmetry doesn't fix is usually taken from those bands, and is only rough.", "HSE06 with spin–orbit coupling isn't set up here for magnets.", "Spin–orbit coupling, which is left out, splits a partly filled f shell, and may change this gap markedly.", "Coordinates of k are in the reciprocal axes of the conventional cell.", "The remaining notes are on the crystal's structure and ground state.", "Few compounds of Pa have been made, so a missing competing phase is likelier than usual.", "A partly filled 5f shell has several states in r²SCAN, and a calculation can end in one that is up to 0.1 eV per atom above the lowest, with another gap and another ranking of the magnetic orders.", "r²SCAN puts the filled 5f levels of protactinium too high and the empty ones too low, so the real gap may be much wider than r²SCAN's.", "The ground state's two gaps alone don't show whether spin–orbit coupling has inverted the bands.", "r²SCAN can choose the wrong magnetic order, or give one to a crystal that really has none."], "caution": "Some of these results are doubtful; see the notes after them.", "values": {"band_gap_eV": 0.67, "gap_type": "direct", "valence_top_at": "near k = (0.22, 0, 0)", "conduction_bottom_at": "near k = (0.22, 0, 0)", "least_direct_gap_eV": 0.67, "band_gap_with_spin_orbit_eV": null, "sizes_of_the_largest_moments_within_atomic_spheres_μB": {"Pa": 0.79}}, "structure": {"cell": {"a": 7.549, "b": 11.49, "c": 3.777}, "sites": [["Mg", "2a", 0, 0, 0], ["Pa", "4h", 0.0119, 0.3199, 0.5], ["S", "2c", 0, 0.5, 0], ["S", "4g", 0.1882, 0.8092, 0], ["S", "4h", 0.1634, 0.1001, 0.5]], "relaxed_in": "r²SCAN", "starting_structure": "a calculated one from the Alexandria database"}, "ground_state": {"method": "r²SCAN", "program": "dft", "energy_above_hull_meV_per_atom": 52, "band_gap_eV": 0.25, "band_gap_with_spin_orbit_eV": 0.24, "magnetic_order": "antiferromagnetic"}, "notes_on_the_results": {"notes": ["HSE06's state is the lower of two that were found with the d or f orbitals filled differently, by 4 meV per atom.", "The remaining notes are on the crystal's structure and ground state.", "The ground state's moments on protactinium are the spins alone, without the orbital moments that spin–orbit coupling brings. The real moments on protactinium, and their order, may be quite different, or they may vanish."]}, "run_times": {"this_property": ["HSE06 single point with band energies, 5 runs (16 atoms, 30 k-points, spin-polarised): from 11 min (bands at 9 k-points) to 28 min (bands at 21 k-points) on 16 vCPUs, summing to 88 min.", "PBEsol+U single point, 2 runs (16 atoms, 8 k-points, spin-polarised): 26 to 36 s each on 4 vCPUs (Intel Xeon).", "PBEsol+U search for the lowest filling of the orbitals (16 atoms, 8 k-points, spin-polarised, light settings): 93 s on 4 vCPUs (Intel Xeon).", "Together these used 24 vCPU-hours."]}}